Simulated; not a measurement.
{"property": "capture of carriers at a defect's level", "host": "α-Al₂O₃", "formula": "Al2O3", "space_group": "R-3c", "defect": "Ca on a site of Al next to Cl on a site of O", "symbol": "Ca_Al–Cl_O", "level": "(+1/0)", "series": ["Capture at the levels of Ca_Al–Cl_O in α-Al₂O₃", "Capture at the (+1/0) level of Ca_Al in α-Al₂O₃, alone and with a neighbouring defect", "Capture at the (+1/0) level of Cl_O in α-Al₂O₃, alone and with a neighbouring defect"], "method": "Every value is calculated by DFT, and not measured, in our plane-wave PAW DFT code. Each is under its method's name: the screened hybrid HSE06; DD-r²SCAN, which is r²SCAN with a share of 1/ε∞ = 0.322 of unscreened exact exchange; the middle-range hybrid HISS; or plain r²SCAN, whose gap is too narrow. The cell has 190 sites, on r²SCAN's lattice, with one mean-value k-point and smooth cutoffs centred on 510 eV (HSE06 and HISS) and 540 eV (DD-r²SCAN and r²SCAN). Each charge's start came from a search of many sites, shapes and spins in r²SCAN and HSE06, on an earlier build. HSE06 relaxed those starts. To find two states that a downhill path joins, one charge's structure is then given the other charge and relaxed. Each method relaxed both states at those spins, and followed each along the line through the minima, with closed shells kept unpolarised. Lower electronic states were searched for at both minima's structures, and not at the other points. The points take a looser SCF tolerance than the default, which moved a test's energy by under 0.2 meV. Where the carrier leaves its orbital on the defect, the difference of the two curves is extended as a straight line. Levels have Kumagai and Oba's correction (Phys. Rev. B 89, 195205), and count from that method's own band edges. The ions beyond the cell are added, as a second vibration that a point charge displaces, to the relaxation energies, Huang–Rhys factors, light, barriers and cross-sections. Cross-sections follow Alkauskas, Yan and Van de Walle (Phys. Rev. B 90, 075202), on each method's anharmonic curves. All take HSE06's electron–phonon coupling with the bands within 26 meV of the edge, uncorrected for the cell's charge, and a point charge's Sommerfeld factor at HSE06's harmonic mean mass. That analysis is by our own code. There is no spin–orbit coupling, dispersion term, vibrational entropy or narrowing of the gap by vibrations.", "lab_check": {"result": "This kind missed most of the marks that were set before it was compared with measurements. Only its levels passed. The figures are HSE06's, mostly for Si, Ge and GaN, and no gate oxide or silicon nitride was checked.", "levels": "Passed in HSE06 and DD-r²SCAN, and missed in the other two. 55 of 57 were found, and missed by 0.13 eV on average (10% of the gap), and by up to 0.67. DD-r²SCAN's missed by 0.13, HISS's by 0.18 and r²SCAN's by 0.28. Differences within a host missed by 0.14 eV, which is 90% of their mean size, though those over 0.2 eV had the right sign in 93% of pairs. The only three in oxides (Ga₂O₃ and ZnO) were all about 0.4 eV too shallow (34 to 71% of their depth). HSE06's gaps of GaN and AlN are 8% too narrow, and the other hybrids' 5 to 16% too wide. Oxides' gaps may be further off.", "relaxation_energies": "Missed. 20 were too large by 0.17 eV on average (53% of the measured mean), as an offset and not a factor, and the other hybrids' were larger still. In GaN about 0.07 eV of that comes from how the measured ones are defined. Changes within a host were good to 28%, and those over 0.1 eV had the right sign in 96% of pairs. Ten phonon energies were 37% too low, largely as they leave out the ions beyond the cell.", "light": "Missed. All 16 energies were too low, by 0.45 eV on average (17%; DD-r²SCAN's missed by 12% and HISS's by 11%) and by up to 1.3 in ZnO, though changes over 0.2 eV within a host all had the right sign. Ten widths in GaN were within 11% on average, but their order was unreliable.", "cross_sections": "Missed badly. 30 of 44 got a value. The 16 that release under three times their relaxation energy were off by a median factor of 10, and by up to 10⁵. The other 14 were off by a median factor of about 6,000, and by up to 10¹⁰ or more, nearly all too low, as were all 7 at attractive centres.", "barriers": "Missed. The cross-sections' own had a value for only 11, which missed by 0.02 eV on average, or as much as their size. Of the 16 classical barriers on the curves, 8 were under 0.1 eV, and the rest were 0.12 to 2.3 eV. So a high barrier or a small cross-section here doesn't show that the real capture is slow."}, "known_error": "A random sample, of 69 levels of 25 defects, was repeated in HSE06 in a cell about twice as large, at one k-point. In gaps over 2 eV the levels moved by 0.3% of the gap on average, the relaxation energies by 1.5% of their mean and the barriers by 5% of theirs. In narrower gaps those were 1.3%, 7% and 27%, the last mostly in a few cases. Cross-sections typically moved under twofold, but at worst by over 10⁵ (in Ge). By the later, fuller set of those repeats, about one in nine distances between the minima, and one in seven Huang–Rhys factors, moved by 10% or more. Searching 26 crossings in all coordinates changed their barriers by about 20% of their mean, and lowered 5 by over 0.1 eV. In a small cell, VASP's HSE06 repeated 172 sums of the two relaxation energies to 0.3% of their mean in the wider gaps, and to 0.5% in the narrower. In one more it ended in another electronic state, and was 55% higher. A barrier that rests on an extended curve is rough. Searching 61 defects again, with three times the random moves, found a lower state at 7 of their 183 stable charges (4%).", "definitions": "Q is the mass-weighted distance along the straight line from the higher charge's minimum (x = 0) to the lower's (x = 1). A charge's relaxation energy is its energy at the other's structure above its own minimum. Its phonon energy is from the cell's curvature along Q about that minimum, and its Huang–Rhys factor counts the phonons in its relaxation. A barrier on the curves is the least classical energy at which the two states meet, with the carrier at its band's edge. Tunnelling or a crossing off the line can make a real activation energy far lower, and a repulsive centre's field adds to it. Marcus's is (released − λ)²/4λ, for the mean relaxation energy λ, where the two are within twofold. A capture is inverted if it releases more than the final charge's relaxation energy. Light's energies are vertical ones, between the level and that band's edge. They're given where they lie in the gap and both charges keep the carrier on the defect, and don't show that it glows. A width is at half height, for a Gaussian. It takes one vibration along the line for all those in the cell, and so is narrower than they would give wherever soft and stiff ones both take part. A cross-section is for direct capture by many phonons alone, into one final structure, and is the coefficient over √(3kT/m), with the density-of-states mass. It leaves out capture through excited or hydrogen-like states, other vibrations, Auger capture and light, so a real one can be far larger. The carrier is taken to be in its band, though many oxides trap holes by themselves. A host's atom between the sites, with an empty site beside it, has sometimes just swung aside by about 1 Å, with its bonds whole. A small v is a vacancy.", "band_gap_eV": {"HSE06": 8.11, "DD-r²SCAN": 10.15, "HISS": 9.45, "r²SCAN": 7.15}, "level_above_valence_band_eV": {"HSE06": 0.84, "DD-r²SCAN": 1.81, "HISS": 1.27, "r²SCAN": 0.23}, "distance_between_the_minima_u½Å": {"HSE06": 1.83, "DD-r²SCAN": 2.09, "HISS": 2.01, "r²SCAN": 1.62}, "longest_move_of_an_atom_Å": {"HSE06": 0.18, "DD-r²SCAN": 0.2, "HISS": 0.2, "r²SCAN": 0.16}, "part_of_each_relaxation_energy_from_ions_beyond_the_cell_eV": 0.39, "states": [{"charge": 1, "net_spin_μB": 1, "structure_in_HSE06": "One Ca lies 0.55 Å from a 6-fold site of Al, with 7 O at 2.09 to 2.86 Å and 1 Cl at 2.51 Å. One Cl lies on a 4-fold site of O, with 3 Al at 2.13 to 2.24 Å, 1 Ca at 2.51 Å and 5 O at 2.70 to 2.74 Å. Those two atoms are 2.51 Å apart.", "relaxation_is_a_rough_one_from_an_extended_curve_in": "HSE06 and r²SCAN", "relaxation_energy_eV": {"HSE06": 1.28, "DD-r²SCAN": 1.55, "HISS": 1.52, "r²SCAN": 0.7}, "phonon_energy_meV": {"HSE06": 51, "DD-r²SCAN": 51, "HISS": 52, "r²SCAN": 42}, "Huang_Rhys_factor": {"HSE06": 21.0, "DD-r²SCAN": 26.0, "HISS": 25.0, "r²SCAN": 11.0}}, {"charge": 0, "net_spin_μB": 0, "structure_in_HSE06": "One Ca lies 0.52 Å from a 6-fold site of Al, with 6 O at 2.02 to 2.86 Å and 1 Cl at 2.48 Å. One Cl lies on a 4-fold site of O, with 3 Al at 2.13 to 2.24 Å, 1 Ca at 2.48 Å and 5 O at 2.70 to 2.73 Å. Those two atoms are 2.48 Å apart.", "relaxation_energy_eV": {"HSE06": 1.76, "DD-r²SCAN": 1.95, "HISS": 1.96, "r²SCAN": 1.4}, "phonon_energy_meV": {"HSE06": 60, "DD-r²SCAN": 58, "HISS": 59, "r²SCAN": 59}, "Huang_Rhys_factor": {"HSE06": 26.0, "DD-r²SCAN": 31.0, "HISS": 30.0, "r²SCAN": 21.0}}], "electron_capture": {"reaction": "Ca_Al–Cl_O(+1) + e⁻ → Ca_Al–Cl_O(0)", "centre": "attractive", "energy_released_eV": {"HSE06": 7.27, "DD-r²SCAN": 8.34, "HISS": 8.18, "r²SCAN": 6.92}, "barrier_on_the_curves_eV": {"HSE06": "over 2.5", "DD-r²SCAN": "over 2.5", "HISS": "over 2.5", "r²SCAN": "over 2.5"}, "Marcus's_barrier_eV": {"HSE06": "over 2.5", "DD-r²SCAN": "over 2.5", "HISS": "over 2.5"}, "emitted_light_eV": {"HSE06": 5.51, "DD-r²SCAN": 6.39, "HISS": 6.21, "r²SCAN": 5.52}, "its_width_at_0_K_eV": {"HSE06": 0.85, "DD-r²SCAN": 0.84, "HISS": 0.87, "r²SCAN": 0.8}, "absorbed_light_that_frees_the_carrier_eV": {"DD-r²SCAN": 9.89}, "doubts_on_the_cross_section": "In HSE06 the capture releases over three times its relaxation energy, where one vibration gives far too little, and other routes usually take over. An attractive centre often captures much faster through its hydrogen-like states.", "direct_multiphonon_cross_section_at_300_K_cm²": {"HSE06": "under 1e-24", "DD-r²SCAN": "under 1e-24", "HISS": "under 1e-24", "r²SCAN": "under 1e-24"}, "in_HSE06": {"coupling_eV_per_u½Å": 0.017, "coupling_taken_at": "Ca_Al–Cl_O(+1)", "Sommerfeld_factor_at_300_K": 10.0}}, "hole_capture": {"reaction": "Ca_Al–Cl_O(0) + h⁺ → Ca_Al–Cl_O(+1)", "centre": "neutral", "energy_released_eV": {"HSE06": 0.84, "DD-r²SCAN": 1.81, "HISS": 1.27, "r²SCAN": 0.23}, "barrier_rests_on_an_extended_curve_in": "HSE06, DD-r²SCAN and r²SCAN", "barrier_on_the_curves_eV": {"HSE06": 0.05, "DD-r²SCAN": 0.02, "HISS": 0.02}, "Marcus's_barrier_eV": {"HSE06": 0.08, "DD-r²SCAN": 0.0, "HISS": 0.03}, "emitted_light_eV": {"DD-r²SCAN": 0.26}, "absorbed_light_that_frees_the_carrier_eV": {"HSE06": 2.61, "DD-r²SCAN": 3.76, "HISS": 3.23, "r²SCAN": 1.63}, "direct_multiphonon_cross_section_at_300_K_cm²": {"HSE06": 2.3e-16, "DD-r²SCAN": 7.9e-16, "HISS": 6.9e-16, "r²SCAN": 5.7e-17}, "its_range_among_the_hybrids_in_decades": 0.5, "in_HSE06": {"coupling_eV_per_u½Å": 0.0099, "coupling_taken_at": "Ca_Al–Cl_O(+1)", "Sommerfeld_factor_at_300_K": 1.0, "coefficient_at_300_K_cm³_per_s": 1.9e-09, "cross_section_cm²": {"150 K": 3.1e-16, "450 K": 2e-16}, "its_activation_energy_near_300_K_eV": -0.01}}, "agreement_between_methods": {"the_level_lies": {"in the gap's lower half": "HSE06, DD-r²SCAN, HISS and r²SCAN"}, "the_lower_barrier_on_the_curves_is": {"the hole's": "HSE06, DD-r²SCAN, HISS and r²SCAN"}, "the_electron's_capture_is": {"inverted": "HSE06, DD-r²SCAN, HISS and r²SCAN"}, "the_hole's_capture_is": {"not inverted": "HSE06, HISS and r²SCAN", "inverted": "DD-r²SCAN"}, "range_of_λ_among_the_hybrids_as_percent_of_its_mean": 14}, "atoms_in_HSE06": {"orbital_that_takes_the_carrier": "By Löwdin's projections at x = 0.5 and one k-point, which can make like atoms differ, it has 39% on O6 (mostly p) and 39% on O2 (mostly p), and 10% on the half of the atoms that is furthest from the defect.", "bonds_and_near_distances_that_change_most_Å_from_+1_to_0": ["O2–O6 2.09 → 2.31", "Al5–O6 2.216 → 2.005", "O6–Al7 1.937 → 1.794", "Al5–O5 1.807 → 1.912", "Al6–O7 1.893 → 1.986", "Al4–O2 1.873 → 1.783", "O2–Ca1 2.089 → 2.017"], "columns": "atom | place at x = 0, in Å from the defect's middle | move to x = 1, in Å | moments at x = 0 and 1, in μB | Bader charges likewise", "nearest_atoms": ["Ca1 | -0.41 0.77 0.90 | 0.04 -0.07 0.00 | 0.03 0.00 | 1.54 1.53", "Cl1 | 0.41 -0.77 -0.90 | 0.03 -0.01 -0.03 | 0.00 0.00 | -0.88 -0.89", "O1 | -1.43 -1.02 1.24 | -0.02 -0.03 0.00 | 0.00 0.00 | -1.67 -1.67", "O2 | -1.31 2.62 1.27 | 0.00 -0.17 -0.03 | 0.37 0.00 | -1.37 -1.67", "O3 | 1.62 0.44 1.31 | 0.04 0.00 0.00 | 0.00 0.00 | -1.67 -1.67", "Al1 | -0.50 -2.39 -1.94 | -0.01 -0.01 0.00 | 0.00 0.00 | 2.57 2.57", "Al2 | 2.33 -0.81 0.08 | 0.01 0.00 0.00 | 0.00 0.00 | 2.58 2.57", "Al3 | -0.48 0.71 -2.32 | 0.00 0.01 0.01 | 0.00 0.00 | 2.58 2.58", "O4 | 0.34 1.95 -1.03 | 0.00 0.00 0.00 | 0.00 0.00 | -1.69 -1.69", "O5 | 0.53 1.91 3.32 | -0.01 0.03 -0.01 | 0.00 0.00 | -1.72 -1.72", "Al4 | -2.88 2.05 2.12 | 0.04 -0.02 -0.04 | 0.01 0.00 | 2.59 2.59", "Al5 | -0.34 3.35 2.67 | -0.09 0.06 -0.13 | 0.01 0.00 | 2.58 2.59", "O6 | -1.15 4.70 1.10 | 0.06 0.05 0.09 | 0.48 0.00 | -1.28 -1.72", "Al6 | -2.85 4.73 0.32 | 0.09 0.01 0.07 | 0.01 0.00 | 2.59 2.59", "Al7 | -0.35 6.15 2.11 | -0.02 -0.01 -0.05 | 0.02 0.00 | 2.59 2.59", "O7 | -4.25 4.72 -0.95 | 0.02 0.01 0.01 | 0.00 0.00 | -1.73 -1.72"]}, "curves_in_HSE06": {"columns": "x | Q in u½Å | the cell's energy in eV above its own minimum, of Ca_Al–Cl_O(+1) | of Ca_Al–Cl_O(0). Brackets mark a point that the curve leaves out, as one charge's electrons are changing their state there or before it, and a dash one that wasn't obtained.", "points": ["-1.51 | -2.76 | 2.606 | 8.261", "-1.12 | -2.04 | 1.406 | 5.935", "-0.74 | -1.35 | 0.607 | 4.048", "-0.37 | -0.68 | 0.150 | 2.543", "0.00 | 0.00 | 0.000 | 1.370", "0.25 | 0.46 | 0.064 | 0.779", "0.50 | 0.91 | 0.247 | 0.350", "0.75 | 1.37 | 0.514 | 0.089", "1.00 | 1.83 | (0.753) | 0.000", "1.31 | 2.40 | (0.953) | 0.146", "1.64 | 2.99 | – | 0.609", "1.96 | 3.58 | – | 1.410", "2.29 | 4.18 | – | 2.613"]}, "host_crystal": {"primitive_cell_Å": ["-4.7596 0.0000 0.0000", "2.3798 -4.1219 0.0000", "-2.3798 1.3740 4.3321"], "supercell_matrix": [[-2, -3, -1], [0, 2, -1], [3, 0, -1]], "nearest_image_Å": 12.7, "means_over_directions_in_r²SCAN": {"optical_permittivity": 3.1, "static_permittivity": 10.1, "mean_longitudinal_optical_phonon_meV": 108}, "masses_of_one_band_and_valley_in_HSE06": {"electron": {"density_of_states": 0.38, "harmonic_mean": 0.38}, "hole": {"density_of_states": 2.1, "harmonic_mean": 0.9}}}, "run_times": ["HSE06 relaxation and search for lower electronic states in our DFT code, 3 runs (190 atoms): 19 to 30 s each on one H100.", "HSE06 in our DFT code: both charges' relaxations, the points of both curves, and the searches for lower electronic states (190 atoms): 145 s on one H100.", "HSE06 relaxation of the perfect supercell, and band edges in the primitive cell, in our DFT code (190 atoms): 22 s on one H200.", "HSE06 electron–phonon couplings with the band edges in our DFT code (190 atoms): 105 s on one H100.", "DD-r²SCAN in our DFT code: both charges' relaxations, the points of both curves, and the searches for lower electronic states (190 atoms): 239 s on one H100.", "DD-r²SCAN relaxation of the perfect supercell, and band edges in the primitive cell, in our DFT code (190 atoms): 14 s on one H200.", "HISS in our DFT code: both charges' relaxations, the points of both curves, and the searches for lower electronic states (190 atoms): 211 s on one H100.", "HISS relaxation of the perfect supercell, and band edges in the primitive cell, in our DFT code (190 atoms): 28 s on one H200.", "r²SCAN in our DFT code: both charges' relaxations, the points of both curves, and the searches for lower electronic states (190 atoms): 666 s on 32 vCPUs (Intel Xeon 6975P-C).", "r²SCAN relaxation of the perfect supercell, and band edges in the primitive cell, in our DFT code (190 atoms): 12 s on 32 vCPUs (AMD EPYC)."]}